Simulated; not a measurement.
{"property": "binding of a point defect to a dislocation", "host": "GaAs", "host_structure": "zinc-blende", "dislocation": "Lomer edge dislocation", "burgers_vector": "1/2⟨110⟩, 4.01 Å long", "line": "⟨110⟩", "glide_plane": "{001}", "core": "Ga core", "form": "5/7 ring (rings as seen along the line)", "defect": "B in place of Ga", "series": ["Substitutes for Ga, and its vacancy, at the Lomer edge dislocation (Ga core) in GaAs, by defect", "B in place of Ga at the dislocations of GaAs, by dislocation"], "definition": "The defect's energy in the perfect crystal less that at its best place found at the core, each over the same cell without it, so that a positive value means attraction. The defect is defined by the atoms added and removed, and may take any shape. The main value has the Fermi level 47% of the way up each method's own gap, which is about as near to the middle as the clean cores stay neutral in HSE06, and on each side the charge that HSE06 makes stable there, among those found. The cores' own bands keep their filling.", "cell": "A periodic cell of 560 atoms, 16.0 Å long along the line, has two straight dislocations of opposite sign. Each lies 20 Å from the nearest other, and the cell was strained to cancel its mean stress, except along the line. The two cores are chemically unlike, and can carry opposite charges, which shifts each one's electrostatic potential. One dislocation takes the defect.", "method": "Plane-wave PAW DFT in our DFT code, at 0 K, with no vibrations or spin–orbit coupling. Every run has a cutoff of 330 eV (the middle of its fade, and below the program's default for many elements), with our DFT code's larger frozen core for As, and Gaussian smearing of 0.01 eV. r²SCAN relaxed the structures, at its own lattice. The values in HSE06 and a dielectric-dependent r²SCAN hybrid (8.6% exact exchange, which is 1/ε∞ in r²SCAN) are single points on those. Each supercell's energy follows our DFT code's search for lower electronic states, magnetic ones included. The reference is a perfect supercell of 576 atoms with the same length along the line. Forces are under 0.02 eV/Å, at the k-point (¼, ¼, ¼). Charged cells have Kumagai and Oba's correction, with r²SCAN's static permittivity (a mean of 13.7), and the two cells are aligned by the potential at the atoms farthest from the cores. A charge counts only where our own test finds its carriers bound to the defect, and not spread through the cell or along a core. A carrier that only a hybrid's own relaxation would trap is missed.", "search": "At the core the learned potential PET-MAD made 54 relaxations, from unlike sites and from random leaps. At each charge of the main search another learned potential relaxed 34 starts. DFT relaxed 12 structures: the lowest of those and some sites picked for their strain or bonding, and at other charges its own lowest and some with a bond opened. The perfect crystal was searched likewise, with 3 in DFT.", "known_errors": "This kind of calculation missed its small check against measurements. In Si, r²SCAN binds neutral O 44% and neutral B 90% more strongly than measured, and neutral Au 53% more weakly, though measurements average over sites. A weaker check of sites, mostly against images of nitride alloys, passed with 9 of 10: in eight cases in GaN, AlN and diamond (four from one experiment) r²SCAN puts the solute on the observed side of the core, as its size alone would, and in GaN it picks the dislocation that gathers more Al, but not the one that gathers more Mg. Binding energies in other hosts, and the charge levels, are unchecked. In 15 repeats, a cell with 1.8 times the atoms changed r²SCAN's binding by 0.025 eV (3%) on average, and by up to 0.08 eV (20%) for a charged dopant in GaAs. In 5, a longer line changed it by 0.016 eV (1%) on average. In 29 random cases, two searches from different seeds, one twice as wide and neither with exchanges of atoms, gave main values within 0.05 eV in 25. For a vacancy and an interstitial in SiC they differed by 0.6 and 0.7 eV (19 and 66%). In 6 cases the energy at some charge differed by over 0.1 eV, so the other charges and the levels are less sure. On 67 bindings in 14 semiconductors, r²SCAN in VASP differed by 0.024 eV (2%) on average, and at most by 0.18 eV (43%), for Cu in InP. That leaves out five in which VASP ended in another spin state, and those in which it gave no value. In 58 tests of r²SCAN, PBEsol and RPBE on small cells, these settings gave forces within 0.5% of those at 600 eV with the default cores.", "doubts": ["Some of these results are doubtful; see the notes after them."], "charge": {"at_the_core": 0, "in_the_perfect_crystal": 0}, "binding_energy_eV": {"r²SCAN": 1.09, "HSE06": 1.13, "dielectric-dependent r²SCAN hybrid": 1.12}, "agreement": "All find attraction. They span 0.04 eV, or 4% of their mean size.", "by_charge": {"+2": {"r²SCAN at the core": "4 As at 2.07–2.13 Å, 0.0 μB, but not stable while the clean core is neutral, so the core itself may hold these carriers", "r²SCAN in the perfect crystal": "leaves holes in a band"}, "0": {"r²SCAN at the core": "4 As at 2.07–2.12 Å, 0.0 μB", "r²SCAN in the perfect crystal": "4 As at 2.17 Å, 0.0 μB", "binding_eV": {"r²SCAN": 1.09, "HSE06": 1.13}}, "−2": {"r²SCAN at the core": "leaves electrons in a band", "r²SCAN in the perfect crystal": "leaves electrons in a band"}}, "charge_levels": {"about": "Transitions between the charges that count, in eV above the perfect crystal's valence edge, so with no shallow, hydrogen-like ones. HSE06 has only the charges that r²SCAN makes stable in or near its gap, at the core or in the crystal. The core's are given only within the window in which the clean core stays neutral, as judged by the clean array's bands and by opening a bond to trap two carriers.", "r²SCAN": {"crystal's_gap": 0.96, "in_the_perfect_crystal": "none found", "window": [0.24, 0.37], "at_the_core": "none found", "binding_eV_with_the_Fermi_level_at_the_window's_ends": [1.09, 1.09]}, "HSE06": {"crystal's_gap": 1.36, "in_the_perfect_crystal": "none found", "window": [0.28, 0.69], "at_the_core": "none found", "binding_eV_with_the_Fermi_level_at_the_window's_ends": [1.13, 1.13]}}, "by_place": {"about": "r²SCAN's binding at each unlike place that it relaxed, with the charge 0 there and in the perfect crystal. ", "columns": ["x from the core's middle (Å)", "y", "the clean site's volume (% over the crystal's)", "nearest atoms", "binding (eV)"], "rows": [[0.0, -4.4, -10.6, "4 As at 2.07–2.12 Å", 1.09], [1.3, -1.8, 1.9, "3 As + 1 Ga at 2.11–2.19 Å", 0.52], [-10.1, 7.5, 0.0, "4 As at 2.13–2.19 Å", 0.02, "between the dislocations"], [-9.2, -1.2, 1.5, "4 As at 2.09–2.36 Å", -0.18], [0.0, 4.3, 11.0, "4 As at 2.22–2.28 Å", -0.88]]}, "structures_in_r²SCAN": {"about": "Of the main states. Atoms are given in Å from the guest, with z along the line, and at the core y normal to {001}. The crystal's nearest neighbours are 2.45 Å apart. A Löwdin charge depends on its basis, and suits only a comparison of the two places.", "clean_core": {"period_ang": 4.01, "in_8.02_ang_of_line": {"rings_of_3_4_5_or_7_atoms": {"5": 4, "7": 4}, "atoms_without_their_four_usual_neighbours": {"Ga bonded to 3 As and 1 Ga": 4}}, "shortest_and_longest_bonds_ang": {"Ga–As": [2.37, 2.71], "Ga–Ga": [2.43, 2.44]}, "least_and_greatest_bond_angle_deg": [98, 133]}, "at_the_core": {"ang_from_the_core's_middle": 4.4, "side": "the extra half-plane's (compressed)", "clean_site's_Voronoi_volume_percent_over_the_crystal's": -10.6, "clean_site's_neighbours": {"As": 4}, "electron's_potential_energy_at_the_clean_site_over_the_far_atoms'_eV": 0.77, "nearest_atoms": "4 As at 2.07–2.12 Å", "ang_off_its_site": 0.02, "host_atoms_that_moved_over_0.3_bonds": 0, "Lowdin_charge_e": -0.43, "moment_added_to_the_cell_muB": 0.0, "atoms": ["B 0.00 0.00 0.00", "As 1.62 1.29 0.00", "As -1.62 1.29 0.00", "As 0.00 -1.18 -1.76", "As 0.00 -1.19 1.76", "Ga 1.21 2.72 -1.97", "Ga -1.21 2.72 -1.97", "Ga 1.21 2.72 1.97", "Ga -1.21 2.72 1.98", "Ga -3.70 0.13 0.00", "Ga 3.70 0.13 0.00", "Ga -1.94 -2.59 -1.95", "Ga 1.94 -2.59 1.95", "Ga 1.94 -2.59 -1.95", "Ga -1.94 -2.60 1.95", "Ga 0.00 -0.01 3.91", "Ga 0.00 -0.01 -3.91"]}, "in_the_perfect_crystal": {"nearest_atoms": "4 As at 2.17 Å", "ang_off_its_site": 0.0, "host_atoms_that_moved_over_0.3_bonds": 0, "Lowdin_charge_e": -0.37, "moment_added_to_the_cell_muB": 0.0, "relaxation_volume_from_the_cell's_pressure_ang3": -21.4, "atoms": ["B 0.00 0.00 0.00", "As 0.00 2.17 0.00", "As -2.04 -0.72 0.00", "As 1.02 -0.72 1.78", "As 1.02 -0.72 -1.78", "Ga -1.13 3.19 1.97", "Ga -1.13 3.19 -1.97", "Ga -3.39 0.00 1.97", "Ga -3.39 0.00 -1.97", "Ga 2.27 3.19 0.00", "Ga -2.25 -3.21 0.00", "Ga 1.13 -3.21 1.95", "Ga 1.13 -3.21 -1.95", "Ga 3.40 0.01 1.95", "Ga 3.40 0.01 -1.95", "Ga -0.01 0.00 3.93", "Ga -0.01 0.00 -3.93"]}}, "notes_on_the_results": {"doubts": ["In r²SCAN the clean cell would itself take up charge at that Fermi level, so the neutral line isn't the true reference there.", "So whatever happens over about 5 Å from a core may owe more to the cell than to a lone dislocation."]}, "run_times": ["r²SCAN relaxation of the host alone in the dipole's cell, with a search for lower electronic states, in our DFT code (560 atoms): 49 s on one H200.", "a search of a defect's sites and shapes, with the learned potential PET-MAD, 2 runs (560 to 576 atoms): 163 to 214 s each on 16 vCPUs (Intel Xeon).", "r²SCAN relaxation of the defect in the dipole's cell, with a search for lower electronic states, in our DFT code, 12 runs (560 atoms): 44 to 66 s each on one H100.", "relaxations with a learned potential, and not DFT, 6 runs (560 to 576 atoms): 3 to 7 s each on one shared H100.", "HSE06 single point of the defect in the dipole's cell, with a search for lower electronic states, in our DFT code, 2 runs (560 atoms): 92 to 93 s each on one H100.", "HSE06 single point of the host alone in the dipole's cell, with a search for lower electronic states, in our DFT code (560 atoms): 83 s on one H200.", "r²SCAN relaxation of carriers that the clean core traps, in the dipole's cell, with a search for lower electronic states, in our DFT code, 2 runs (560 atoms): 45 to 52 s each on one H200.", "HSE06 single point of carriers that the clean core traps, in the dipole's cell, with a search for lower electronic states, in our DFT code (560 atoms): 82 s on one H200.", "dielectric-dependent r²SCAN hybrid single point of the defect in the dipole's cell, with a search for lower electronic states, in our DFT code (560 atoms): 123 s on one H100.", "dielectric-dependent r²SCAN hybrid single point of the host alone in the dipole's cell, with a search for lower electronic states, in our DFT code (560 atoms): 116 s on one H200.", "r²SCAN relaxation of the host alone in the perfect supercell, with a search for lower electronic states, in our DFT code (576 atoms): 41 s on one H100.", "r²SCAN relaxation of the defect in the perfect supercell, with a search for lower electronic states, in our DFT code, 3 runs (576 atoms): 44 to 61 s each on one H100.", "HSE06 single point of the defect in the perfect supercell, with a search for lower electronic states, in our DFT code (576 atoms): 99 s on one H100.", "HSE06 single point of the host alone in the perfect supercell, with a search for lower electronic states, in our DFT code (576 atoms): 87 s on one H200.", "dielectric-dependent r²SCAN hybrid single point of the defect in the perfect supercell, with a search for lower electronic states, in our DFT code (576 atoms): 127 s on one H100.", "dielectric-dependent r²SCAN hybrid single point of the host alone in the perfect supercell, with a search for lower electronic states, in our DFT code (576 atoms): 114 s on one H200."]}